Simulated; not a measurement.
{"material": "amorphous Sb₃₂As₂₈S₄₀", "nominal_atomic_percent": {"As": 28.0, "S": 40.0, "Sb": 32.0}, "how_its_cells_were_made": "A learned potential (a NEP) cooled 6 melts of about 100 atoms (starting temperature 1200 K) at 0.7 K/ps, under 0.3 GPa, and another, PET-MAD, annealed them. VASP, in r²SCAN+rVV10 without spin, then relaxed each glass's atoms and volume at 0 K. The melts were cooled under a load, which was chosen to bring six trial glasses near their measured densities. So fast a quench leaves more disorder than a real glass has, and the composition may really crystallise or unmix.", "cell": "Number 2 of 6. One cell's values scatter about the glass's.", "atoms_in_the_cell": {"As": 28, "S": 40, "Sb": 32}, "structure": {"method": "A learned potential's quench, last relaxed in r²SCAN+rVV10 by our DFT code.", "cubic_cell_side_angstrom": 13.896, "positions_angstrom": {"As": [[4.4, 2.57, 13.89], [5.64, 6.21, 4.99], [1.5, 4.82, 9.08], [3.15, 3.47, 4.88], [7.22, 4.5, 7.92], [13.78, 3.62, 7.69], [7.59, 4.72, 5.45], [13.0, 1.56, 4.27], [3.49, 5.29, 7.65], [4.54, 3.71, 10.6], [2.39, 1.88, 3.11], [6.36, 2.83, 4.38], [2.66, 12.73, 12.9], [10.04, 3.87, 13.04], [1.31, 0.98, 5.18], [4.82, 4.52, 3.39], [4.98, 3.37, 8.18], [2.15, 3.04, 10.69], [4.46, 0.54, 3.32], [4.01, 7.01, 9.41], [10.85, 5.93, 11.98], [7.9, 12.68, 2.61], [6.1, 4.31, 0.21], [13.31, 13.6, 7.53], [5.02, 1.53, 11.71], [1.36, 12.45, 4.7], [13.58, 1.57, 9.17], [5.73, 0.84, 1.19]], "S": [[10.35, 13.65, 9.75], [7.7, 7.41, 11.79], [12.77, 7.54, 4.84], [3.88, 9.43, 11.72], [11.46, 11.2, 4.64], [12.69, 7.35, 9.01], [9.37, 10.76, 11.61], [11.68, 1.54, 0.79], [7.66, 9.99, 0.63], [2.48, 8.41, 4.8], [1.44, 5.0, 4.87], [0.7, 10.66, 10.6], [6.01, 7.53, 8.6], [4.03, 13.82, 6.63], [0.04, 10.01, 6.74], [8.11, 6.21, 1.79], [5.02, 10.79, 3.93], [1.94, 1.25, 9.31], [8.24, 10.71, 5.63], [0.38, 13.26, 1.55], [2.48, 5.45, 13.31], [10.45, 2.71, 6.97], [2.72, 8.71, 8.47], [7.28, 1.61, 11.81], [13.32, 13.69, 11.96], [13.04, 5.17, 11.81], [5.86, 11.25, 8.18], [8.99, 9.09, 8.72], [10.61, 5.75, 6.8], [10.9, 2.54, 11.4], [11.19, 8.32, 1.88], [9.15, 7.9, 4.75], [7.52, 0.58, 7.09], [12.66, 8.65, 12.52], [6.05, 12.26, 12.15], [4.61, 7.7, 1.43], [0.81, 7.92, 1.52], [0.06, 4.18, 1.71], [10.96, 11.6, 0.96], [9.11, 0.61, 3.11]], "Sb": [[9.67, 10.57, 2.9], [4.55, 10.92, 13.58], [0.24, 7.28, 11.03], [8.87, 11.44, 7.95], [11.79, 13.5, 2.39], [6.6, 7.8, 2.97], [4.11, 9.61, 6.34], [3.0, 11.48, 10.53], [8.22, 12.12, 13.39], [13.15, 4.24, 4.05], [10.95, 8.14, 6.5], [6.64, 12.46, 4.97], [6.94, 9.23, 10.19], [9.33, 8.74, 13.08], [11.79, 11.84, 8.91], [7.6, 4.07, 11.85], [2.03, 5.87, 1.86], [0.29, 11.42, 12.95], [2.46, 11.91, 7.05], [10.79, 0.21, 12.15], [3.2, 12.11, 2.8], [11.25, 0.56, 6.1], [0.99, 7.69, 6.66], [10.19, 6.43, 3.12], [7.68, 2.54, 2.08], [12.61, 6.87, 0.37], [0.14, 1.29, 0.08], [5.61, 13.64, 8.5], [13.57, 9.93, 4.23], [11.71, 5.03, 8.9], [8.62, 2.24, 8.58], [4.72, 6.46, 13.16]]}}, "density": {"method": "The volume that VASP's r²SCAN+rVV10 gave after the learned potential's quench.", "known_error": "It was about 4% under the measured density in 32 chalcogenide glasses and films.", "g_per_cm3": 4.5}, "thermal_conductivity": {"method": "Calculated by the harmonic theory of Allen and Feldman, in r²SCAN+rVV10 without spin, by our plane-wave PAW DFT code. That relaxed the cell's atoms again at its volume, to 0.003 eV/Å, and found its force constants by perturbation theory, at 300 eV and Γ. They were interpolated to 4×4×4 wavevectors, with the long-ranged forces of the Born charges. A mode's diffusivity sums its couplings to the others by the heat flux, and we gave that sum's delta function a Gaussian's standard deviation of 0.45 meV, which is four spacings of the lower half of the modes. The modes have Bose–Einstein statistics, and the structure is frozen at every temperature. Anharmonicity, the long free paths of sound waves, any electrons' heat and a film's interfaces are left out.", "known_error": "It usually reads low, and it failed its check on changes. For about 35 chalcogenide glasses and films at room temperature, it gave a median of about 0.75 of the measured value, and 0.6 to 1.15 for eight in ten. Most bulk selenides read about 0.7, as did Ge₂Sb₂Te₅, the best-measured film, while one laboratory's films and two Te-rich glasses mostly read high. It followed the changes among bulk Ge–Ga–Se glasses, but among like tellurides it did worse than assuming none. Other temperatures are unchecked, and many such glasses soften or crystallise below 600 K.", "at_300_k_w_per_m_k": 0.203, "along_x_y_and_z_at_300_k_w_per_m_k": [0.24, 0.181, 0.188], "by_temperature_w_per_m_k": {"100 K": 0.17, "150 K": 0.187, "200 K": 0.196, "250 K": 0.2, "300 K": 0.203, "400 K": 0.206, "500 K": 0.207, "600 K": 0.208}}, "dielectric_response": {"method": "Perturbation theory in r²SCAN+rVV10 by our DFT code, on one shifted k-point, with the ions' part from the harmonic modes at Γ. One soft mode can dominate that part in a cell.", "known_error": "These weren't checked against measurements, and defect levels in a quenched cell's gap can inflate them. In 99 chalcogenide cells the electronic constant was a median 6% above that of a method in VASP, and the static one 9%. In this cell, the program warned that the k-points may be too few for this response.", "electronic_dielectric_constant": 11.3, "static_dielectric_constant": 21.6, "mean_born_charges_e": {"As": -0.08, "S": -2.33, "Sb": 2.98}}, "run_times": ["r²SCAN+rVV10 relaxation, perturbation theory with a field and Allen–Feldman sums in our DFT code (100 atoms): 674 s on 16 vCPUs (AMD EPYC)."]}